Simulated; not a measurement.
{"formula": "Na5CoH8", "space_group": "Cmmm", "property": "effective masses", "method": {"name": "r²SCAN without spin–orbit coupling or phonons, as the bare bands' conductivity masses, averaged over each edge's carriers at 300 K", "program": "The DFT code and BoltzTraP2 26.3.1"}, "notes": ["A carrier's mass is the harmonic mean over directions.", "The distance to the next band is the least at one k-point, among the states within 0.1 eV of the edge.", "A density-of-states mass gives the effective density of states at 300 K, and can lie under the conductivity mass where a band isn't parabolic.", "Values are capped at 50 mₑ. A heavier mass is only rough, and the interpolation's noise can make it far too light.", "Coordinates of k are in the reciprocal axes of the conventional cell.", "The remaining notes are on the crystal's structure and ground state.", "The gap in r²SCAN is typically 20 to 30% too narrow, by our tests."], "caution": "Some of these results are doubtful; see the notes after them.", "values": {"electron_mass_mₑ": 0.91, "electron_masses_by_direction_mₑ": {"along b": 0.86, "along c": 0.88, "along a": 1.0}, "electron_density_of_states_mass_mₑ": 0.9, "effective_density_of_conduction_states_at_300_K_per_cm3": 2.1e+19, "conduction_bottom_at": "zone-boundary point k = (0, 1, 0)", "distance_to_the_next_conduction_band_eV": 1.02, "hole_mass_mₑ": "over 50", "hole_masses_by_direction_mₑ": {"along c": 45, "along b": "over 50", "along a": "over 50"}, "hole_density_of_states_mass_mₑ": 38, "effective_density_of_valence_states_at_300_K_per_cm3": 5.8e+21, "valence_top_at": "zone-boundary point k = (0.5, 0.5, 0)", "distance_to_the_next_valence_band_eV": 0.0}, "structure": {"cell": {"a": 6.552, "b": 8.619, "c": 6.416}, "sites": [["Na", "2a", 0, 0, 0], ["Na", "8m", 0.25, 0.25, 0.2604], ["Co", "2d", 0, 0, 0.5], ["H", "4i", 0, 0.2616, 0], ["H", "4j", 0, 0.1801, 0.5], ["H", "8o", 0.1683, 0, 0.3306]], "relaxed_in": "r²SCAN", "starting_structure": "a calculated one, made by putting other elements into a structure from the Materials Project or the Crystallography Open Database and relaxing it with the learned potential PET-OMat"}, "ground_state": {"method": "r²SCAN", "program": "dft", "energy_above_hull_meV_per_atom": 49, "magnetic_order": "none"}, "notes_on_the_results": {"notes": ["The valence band comes within 0.02 eV of its top at the zone-boundary point k = (0, 1, 0) too.", "Holes, whose edge lies at the zone-boundary point k = (0.5, 0.5, 0): 44.8 mₑ along c, 78 along b and 130 along a, with a harmonic mean of 70. Their band comes within 0.02 eV of that edge at the zone-boundary point k = (0, 1, 0), where the gap counts as direct. Their density-of-states mass, with all bands and valleys, is 37.6 mₑ. At the edge's own wavevector, the next band lies 0.12 eV lower. Among the states within 0.1 eV of the edge, that vertical distance falls to zero.", "HSE06 puts the valence top at Γ, so the holes' masses may differ from these.", "A check of the slopes at some points suggests that the interpolation makes the holes about 9% too heavy."], "on_the_method": {"known_error": "We have no test on bands as narrow as its holes', whose masses depend strongly on the functional, and whose real carriers often hop as small polarons."}}, "run_times": {"this_property": ["r²SCAN single point with band energies, 2 runs (14 atoms, 60 k-points): 8 s (bands at 1 k-point) and 10 s (bands at 60 k-points) on 4 vCPUs (Intel Xeon).", "r²SCAN single point with band energies, 4 runs (14 atoms, 60 k-points): from 3 s (bands at 83 k-points) to 15 s (bands at 320 k-points) on 16 vCPUs, summing to 33 s.", "BoltzTraP2, band interpolation and Boltzmann transport (14 atoms, 5 bands, 244 irreducible k-points): 4 s on 4 vCPUs (Intel Xeon).", "Together these used 10 vCPU-minutes."]}}